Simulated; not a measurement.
{"formula": "La5Re2O12", "space_group": "C2/m", "property": "effective masses", "method": {"name": "r²SCAN without spin–orbit coupling or phonons, as the bare bands' conductivity masses, averaged over each edge's carriers at 300 K", "program": "The DFT code and BoltzTraP2 26.3.1"}, "notes": ["A carrier's mass is the harmonic mean over directions.", "The distance to the next band is the least at one k-point, among the states within 0.1 eV of the edge.", "The masses are averaged over magnetic domains.", "Spin–orbit coupling on its heavy atoms can change the masses markedly.", "The moments are held in their order, which a real crystal may have lost at 300 K. Another order, even of nearly the same energy, can halve or double a heavy mass.", "Values are capped at 50 mₑ. A heavier mass is only rough, and the interpolation's noise can make it far too light.", "The remaining notes are on the crystal's structure and ground state.", "The magnetic orders were compared without spin–orbit coupling, which is strong on Re, and can change which is lowest.", "r²SCAN can choose the wrong magnetic order, or give one to a crystal that really has none."], "caution": "Some of these results are doubtful; see the notes after them.", "values": {"electron_mass_mₑ": 5.5, "electron_masses_by_direction_mₑ": {"along b": 2.7, "along a": 5.8, "normal to the ab plane": "over 50"}, "electron_density_of_states_mass_mₑ": 5.5, "effective_density_of_conduction_states_at_300_K_per_cm3": 3.2e+20, "distance_to_the_next_conduction_band_of_its_spin_eV": 0.54, "hole_mass_mₑ": 6.0, "hole_masses_by_direction_mₑ": {"at 3° from a": 2.7, "along b": 10, "at 3° from the normal to the ab plane": 32}, "hole_density_of_states_mass_mₑ": 6.9, "effective_density_of_valence_states_at_300_K_per_cm3": 4.5e+20, "distance_to_the_next_valence_band_of_its_spin_eV": 0.03}, "structure": {"cell": {"a": 13.101, "b": 5.787, "c": 7.988, "beta": 107.86}, "sites": [["La", "2a", 0, 0, 0], ["La", "4i", 0.3098, 0, 0.146], ["La", "4i", 0.3142, 0, 0.6686], ["Re", "4h", 0, 0.2143, 0.5], ["O", "4i", 0.0013, 0, 0.695], ["O", "4i", 0.4991, 0, 0.3392], ["O", "8j", 0.1564, 0.2508, 0.0787], ["O", "8j", 0.1562, 0.2455, 0.5762]], "relaxed_in": "r²SCAN", "starting_structure": "a calculated one from the Alexandria database"}, "ground_state": {"method": "r²SCAN", "program": "dft", "energy_above_hull_meV_per_atom": 41, "magnetic_order": "antiferromagnetic"}, "notes_on_the_results": {"notes": ["Electrons: 2.72 mₑ along b, 5.75 along a and 230 normal to the ab plane, with a harmonic mean of 5.50. Their density-of-states mass, with all bands and valleys, is 5.47 mₑ. At the edge's own wavevector, the next band of its spin lies 0.71 eV higher. Among the states within 0.1 eV of the edge, that vertical distance falls to about 0.54 eV.", "The gap of these bands, 0.28 eV, is well under HSE06's, 1.13, but HSE06 can overstate the gaps of such compounds, so either may be the nearer.", "The real crystal may be a metal, without these band edges.", "The magnetic cell is twice as large as the crystal's primitive cell. That folds the bands, so the next band can be the same one, brought from another wavevector.", "The remaining notes are on the crystal's structure and ground state.", "Without a U, the gap in r²SCAN of a compound with moments on an open d shell can be several times too narrow."], "on_the_method": {"known_error": "We have no test on magnets or on bands as narrow as its electrons' and holes', whose masses depend strongly on the functional, and whose real carriers often hop as small polarons."}}, "run_times": {"this_property": ["r²SCAN single point with band energies, 5 runs (38 atoms, 72 k-points, spin-polarised): from 57 s (bands at 35 k-points) to 8.7 min (bands at 320 k-points) on 16 vCPUs (Intel Xeon), summing to 18 min.", "BoltzTraP2, band interpolation and Boltzmann transport (38 atoms, 8 bands, 347 irreducible k-points): 4 s on 4 vCPUs (AMD EPYC).", "Together these used 4.9 vCPU-hours."]}}